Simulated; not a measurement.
{"formula": "Th2(BO4)(PO4)", "space_group": "P2_1/c", "property": "elastic stiffness", "method": {"name": "r²SCAN, from the stresses under strains of about 1% with the atoms relaxed, at 0 K", "program": "dft", "known_error": "In our tests of r²SCAN on semiconductors and insulators without moments, the bulk modulus was typically 6% from the measured one (167 crystals), and the shear modulus 4%, mostly too high (57)."}, "notes": ["The constants are the independent ones, in Voigt's notation, with x along a and y in the plane of a and b.", "The first three moduli are a polycrystal's, as Hill's means of Reuss's and Voigt's bounds, and they give the sound speeds and the Debye temperature. The hydrostatic bulk modulus is a single crystal's, in the limit of zero pressure. The minimum conductivity is Cahill's estimate of what vibrations alone would carry in the same solid fully disordered, at high temperature, and isn't the crystal's.", "An elastically stable crystal can still have unstable vibrations.", "The values leave out spin–orbit coupling.", "The remaining notes are on the crystal's structure and ground state.", "The gap in r²SCAN is typically 20 to 30% too narrow, by our tests."], "structure": {"cell": {"a": 8.522, "b": 7.947, "c": 8.269, "beta": 103.49}, "sites": [["Th", "4e", 0.186, 0.1943, 0.0453], ["Th", "4e", 0.2393, 0.6835, 0.9231], ["B", "4e", 0.0317, 0.5586, 0.2165], ["P", "4e", 0.4559, 0.0452, 0.7829], ["O", "4e", 0.0553, 0.1065, 0.6511], ["O", "4e", 0.089, 0.5627, 0.4005], ["O", "4e", 0.1101, 0.6999, 0.1511], ["O", "4e", 0.144, 0.0877, 0.3222], ["O", "4e", 0.3591, 0.5754, 0.6754], ["O", "4e", 0.366, 0.19, 0.844], ["O", "4e", 0.3878, 0.0457, 0.5924], ["O", "4e", 0.4304, 0.6253, 0.3563]], "relaxed_in": "r²SCAN", "starting_structure": "a measured one from the Crystallography Open Database"}, "values": {"bulk_modulus_GPa": 149, "shear_modulus_GPa": 61.3, "young_modulus_GPa": 162, "poisson_ratio": 0.32, "elastically_stable": true, "elastic_constants_GPa": {"C11": 194, "C12": 113, "C13": 108, "C22": 273, "C23": 139, "C33": 213, "C44": 57.3, "C55": 73.0, "C66": 79.1, "C15": -30.3, "C25": -15.6, "C35": -20.8, "C46": -6.9}, "density_g_per_cm3": 7.73, "hydrostatic_bulk_modulus_GPa": 142, "bulk_modulus_bounds_GPa": [142, 156], "shear_modulus_bounds_GPa": [59.3, 63.2], "universal_anisotropy_index": 0.43, "bulk_over_shear_modulus": 2.43, "young_moduli_along_x_y_z_GPa": [123, 169, 126], "linear_compressibilities_along_x_y_z_per_TPa": [3.56, 1.1, 2.41], "longitudinal_sound_speed_km_per_s": 5.46, "transverse_sound_speed_km_per_s": 2.82, "mean_sound_speed_km_per_s": 3.15, "debye_temperature_K": 418, "minimum_lattice_thermal_conductivity_W_per_m_K": 1.2}, "measured": ["Measured: density 7.82 g/cm³ (monoclinic, single crystal, calculated from X-ray cell)."], "ground_state": {"method": "r²SCAN", "program": "dft", "energy_above_hull_meV_per_atom": 0, "magnetic_order": "none"}, "run_times": {"this_property": ["r²SCAN relaxation in a fixed cell for the elastic constants, 9 runs (48 atoms, 36 k-points): from 43 s (4 steps) to 95 s (5 steps) on 16 vCPUs (Intel Xeon), summing to 10 min."]}}